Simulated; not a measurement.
{"formula": "Zr5Fe4Ag", "space_group": "P4/mmm", "property": "magnetic ordering temperature, exchange couplings and magnons", "method": {"name": "r²SCAN linear response, with a classical Monte Carlo", "program": "The DFT code and UppASD 6.0.2"}, "notes": ["The spins are turned slightly, with all the electrons free to relax, and the energy is mapped on E = −Σ J e·e over pairs of unit vectors, so a positive J favours parallel spins.", "The Curie–Weiss temperature is much rougher than an ordering temperature, and can have the wrong sign where couplings compete.", "A coupling's neighbours are the number of such pairs that an atom of its first site has, on average.", "An element's sites are numbered as they come in the structure.", "The remaining notes are on the crystal's structure and ground state.", "r²SCAN puts the magnetic metals Cr, Fe and Co too low in energy beside many of their compounds, so one that has been made can seem unstable, most of all where that element is among its competing phases.", "r²SCAN can give a metal moments that are too large, or that the real one lacks, and can choose the wrong order."], "caution": "Some of these results are doubtful; see the notes after them.", "structure": {"cell": {"a": 3.205, "c": 16.629}, "sites": [["Zr", "1a", 0, 0, 0], ["Zr", "2g", 0, 0, 0.189], ["Zr", "2g", 0, 0, 0.3785], ["Fe", "2h", 0.5, 0.5, 0.0949], ["Fe", "2h", 0.5, 0.5, 0.2873], ["Ag", "1d", 0.5, 0.5, 0.5]], "relaxed_in": "r²SCAN", "starting_structure": "a guess, made by putting other elements into a known structure and scaling its cell"}, "values": {"neel_temperature_K": 512, "mean_field_temperature_K": 734, "curie_weiss_temperature_K": 565, "model_keeps_the_order": true, "magnon_bandwidth_meV": 386, "fastest_magnon_speed_km_per_s": 36, "slowest_magnon_speed_km_per_s": 19, "mean_spins_by_hirshfeld_partitioning_μB": {"Fe1": 1.38, "Fe2": 1.57}, "chief_couplings": [{"pair": "Fe1–Fe1", "distance_Å": 3.16, "neighbours": 1, "spins": "opposed", "J_meV": 17.0}, {"pair": "Fe1–Fe1", "distance_Å": 3.2, "neighbours": 4, "spins": "parallel", "J_meV": 26.6}, {"pair": "Fe1–Fe1", "distance_Å": 6.41, "neighbours": 4, "spins": "parallel", "J_meV": 11.2}, {"pair": "Fe1–Fe2", "distance_Å": 3.2, "neighbours": 1, "spins": "opposed", "J_meV": 25.5}, {"pair": "Fe1–Fe2", "distance_Å": 5.55, "neighbours": 4, "spins": "opposed", "J_meV": -5.0}, {"pair": "Fe2–Fe2", "distance_Å": 3.2, "neighbours": 4, "spins": "parallel", "J_meV": 33.9}, {"pair": "Fe2–Fe2", "distance_Å": 6.41, "neighbours": 4, "spins": "parallel", "J_meV": 8.0}, {"pair": "Fe2–Fe2", "distance_Å": 7.07, "neighbours": 1, "spins": "opposed", "J_meV": -4.5}]}, "ground_state": {"method": "r²SCAN", "program": "dft", "energy_above_hull_meV_per_atom": 111, "magnetic_order": "antiferromagnetic", "kind_of_order_is_decided_in_this_method": false}, "notes_on_the_results": {"notes": ["With all its spins parallel, the crystal lies 3.3 meV per spin above this order in r²SCAN, which is far less than in the model. So its spins don't follow the model, and none of these values can be relied on.", "In this calculation it is a metal. The moment on Zr3 (0.44 μB) counts as induced, and not as a spin. Induced moments are by Hirshfeld's partitioning. The spins of Fe1 and Fe2 are given the atoms' own moments, by Hirshfeld's partitioning, since the DFT code's figure for the moment that turns with each is much smaller, or of the other sign. The magnons depend on that choice, and are rough.", "All of one atom's couplings add up to: Fe1 +165, Fe2 +195 meV. In such a sum each counts as positive where it favours this order. The model fades them out between 12 and 24 Å, and each sum is of the faded ones, though the chief couplings are given whole. Couplings that aren't listed change these sums markedly. In the model, parallel spins lie 19 meV per spin above this order, with the structure held.", "In the model this order is stable against every small turn, so no spiral, canting or other order lies lower.", "The magnons are from linear spin-wave theory without anisotropy. The higher magnons would be broadened by the electrons' spin flips.", "The response is on a k-mesh of 675 points, with a smearing of 0.1 eV.", "A metal's distant couplings converge slowly. In our test on 142 metals of up to 16 atoms, by the force theorem, a k-mesh 1.5 times as fine, with the couplings faded out by 36 Å, changed the mean-field temperature by a median 1%. It changed those stiffnesses and magnon speeds that we would give as values by a median 3%, and one in ten by over 14%, and it reversed the order's stability against small turns in 9 of the metals.", "The remaining notes are on the crystal's structure and ground state.", "The magnetic order is undecided, since the lowest states are too close to rank with confidence."]}, "run_times": {"this_property": ["r²SCAN single point (10 atoms, 98 k-points, spin-polarised, light settings): 15 s on 4 vCPUs (AMD EPYC).", "r²SCAN single point with exchange couplings (10 atoms, 675 k-points, spin-polarised): 25 min on 16 vCPUs (Intel Xeon).", "UppASD, classical Heisenberg Monte Carlo temperature scan with the model's ground state and spin waves (4 spins and 2,770 couplings per cell, supercells of some thousands of spins): 13 min on 4 vCPUs (AMD EPYC).", "Together these used 7.5 vCPU-hours."]}}